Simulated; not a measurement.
{"material": "amorphous Hf₅₇Ti₂₃La₂₀ oxide", "nominal_atomic_percent": {"Hf": 19.66, "La": 6.9, "O": 65.52, "Ti": 7.93}, "how_its_cells_were_made": "The learned potential PET-MAD-S 1.6 cooled 6 melts of about 101 atoms (starting temperature 4000 to 4300 K) at 88 to 95 K/ps, with its pressure corrected to DFT's, to 45% of their starting temperature, and then to 300 K in a few ps. VASP, in r²SCAN+rVV10 without spin, then relaxed each glass's atoms and volume at 0 K. Springs kept the hot anions from pairing. So fast a quench leaves more disorder than a real glass has, and the composition may really crystallise or unmix.", "cell": "Number 1 of 6. One cell's values scatter about the glass's.", "atoms_in_the_cell": {"Hf": 19, "La": 6, "O": 63, "Ti": 8}, "structure": {"method": "A learned potential's quench, last relaxed in r²SCAN+rVV10 by our DFT code.", "cubic_cell_side_angstrom": 10.737, "positions_angstrom": {"Hf": [[1.18, 8.94, 4.17], [0.99, 6.73, 7.11], [2.96, 1.43, 4.53], [3.43, 1.75, 9.06], [4.96, 8.01, 2.53], [10.51, 5.43, 4.2], [2.47, 9.98, 0.5], [6.09, 5.02, 2.18], [2.65, 3.61, 1.53], [3.22, 5.24, 4.48], [1.64, 6.94, 1.81], [8.32, 2.76, 7.91], [3.34, 6.49, 9.78], [6.6, 10.1, 7.6], [5.29, 7.11, 7.22], [9.69, 8.5, 8.76], [6.52, 0.44, 3.98], [9.32, 0.26, 6.12], [0.26, 0.96, 9.5]], "La": [[8.01, 7.97, 4.61], [0.2, 4.57, 9.95], [7.66, 2.29, 0.7], [0.12, 1.51, 2.62], [2.86, 9.7, 7.1], [1.0, 2.94, 6.67]], "O": [[7.16, 3.6, 3.04], [0.41, 7.2, 3.45], [1.59, 5.03, 3.03], [6.37, 8.8, 0.95], [8.7, 9.14, 7.25], [9.84, 10.03, 10.07], [5.33, 6.03, 9.14], [6.76, 2.5, 9.3], [1.05, 0.6, 0.64], [7.09, 0.09, 10.5], [0.05, 0.55, 7.51], [7.44, 6.06, 0.81], [8.99, 0.53, 1.5], [1.48, 2.55, 8.98], [7.35, 10.29, 5.63], [2.37, 5.44, 0.51], [6.02, 1.05, 2.04], [6.67, 2.82, 6.29], [9.91, 3.54, 3.58], [2.41, 7.99, 0.03], [3.24, 7.16, 3.19], [3.55, 2.93, 10.65], [5.24, 8.96, 6.53], [9.87, 6.51, 8.4], [6.19, 9.29, 3.54], [4.21, 4.51, 2.75], [8.35, 1.3, 4.03], [2.68, 10.19, 4.66], [8.77, 8.64, 2.15], [2.96, 1.48, 6.85], [3.51, 7.65, 8.16], [8.64, 4.74, 5.44], [6.29, 8.47, 8.89], [8.42, 7.95, 10.37], [8.88, 6.14, 3.12], [10.0, 6.69, 5.88], [9.48, 2.39, 9.69], [0.99, 1.63, 4.79], [5.98, 4.06, 0.37], [10.2, 9.76, 4.74], [1.39, 5.16, 5.62], [4.89, 6.84, 0.76], [9.31, 2.31, 6.09], [10.59, 6.48, 0.79], [1.45, 9.09, 2.13], [1.87, 7.92, 5.76], [4.23, 0.32, 10.4], [6.18, 6.65, 3.34], [4.99, 1.17, 4.94], [5.15, 0.79, 7.78], [4.37, 6.1, 5.81], [8.05, 0.77, 7.77], [0.72, 3.26, 1.09], [7.45, 4.68, 8.29], [0.81, 8.48, 8.1], [9.9, 4.16, 7.72], [2.67, 1.9, 2.64], [2.17, 10.71, 9.21], [3.59, 3.37, 5.26], [4.06, 9.72, 1.78], [7.27, 6.79, 6.64], [4.51, 3.39, 8.13], [1.88, 5.6, 8.58]], "Ti": [[8.38, 3.16, 4.49], [8.44, 9.8, 0.63], [5.51, 10.56, 0.81], [5.89, 4.08, 9.26], [8.96, 6.95, 1.48], [8.71, 5.67, 7.09], [6.48, 7.39, 10.42], [4.97, 2.37, 6.52]]}}, "density": {"method": "The volume that VASP's r²SCAN+rVV10 gave after the learned potential's quench.", "known_error": "It was 4% from the measured density (root mean square) in 45 oxide glasses and dense films.", "g_per_cm3": 7.53}, "thermal_conductivity": {"method": "Calculated by the harmonic theory of Allen and Feldman, in r²SCAN+rVV10 without spin, by our plane-wave PAW DFT code. That relaxed the cell's atoms again at its volume, to 0.003 eV/Å, and found its force constants by perturbation theory, at 500 eV and Γ. They were interpolated to 4×4×4 wavevectors, with the long-ranged forces of the Born charges. A mode's diffusivity sums its couplings to the others by the heat flux, and we gave that sum's delta function a Gaussian's standard deviation of 1.1 meV, which is four spacings of the lower half of the modes. The modes have Bose–Einstein statistics, and the structure is frozen at every temperature. Anharmonicity, the long free paths of sound waves, any electrons' heat and a film's interfaces are left out.", "known_error": "It usually reads low, and it failed its check on films. For about 55 bulk oxide glasses at room temperature, it gave a median 0.8 of the measured value, and 0.65 to 1.1 for eight in ten. About a quarter of those were measured as diffusivities, which we multiplied by our own heat capacities. For 19 oxide and nitride films the median was 0.8 too, but that range was 0.5 to 1.6, and it predicted the changes between one laboratory's films no better than assuming none. In–Zn and In–Ga–Zn oxides read 0.45 to 0.75, and no oxide of Hf or Zr could be checked. Other temperatures are nearly unchecked, and the cold values can be much lower still, as Si₃N₄'s was at 100 K.", "at_300_k_w_per_m_k": 0.785, "along_x_y_and_z_at_300_k_w_per_m_k": [0.763, 0.785, 0.806], "by_temperature_w_per_m_k": {"100 K": 0.387, "150 K": 0.536, "200 K": 0.647, "250 K": 0.727, "300 K": 0.785, "400 K": 0.857, "500 K": 0.897, "600 K": 0.921}}, "dielectric_response": {"method": "Perturbation theory in r²SCAN+rVV10 by our DFT code, on a shifted 2×2×2 mesh, with the ions' part from the harmonic modes at Γ. One soft mode can dominate that part in a cell.", "known_error": "These weren't themselves checked against measurements. In 356 oxide cells both constants were a median 2% above those of a method in VASP, whose static constant erred by about 25% against measured oxides. That one was 1.6 to 1.8 times too high for five of nine films with much La or Zr, and only 0.4 to 0.6 of the four highest measured constants, those of Nb₂O₅, SrTa₂O₆, LaLuO₃ and a bismuth borate.", "electronic_dielectric_constant": 4.52, "static_dielectric_constant": 20.1, "mean_born_charges_e": {"Hf": 5.05, "La": 4.32, "O": -2.54, "Ti": 4.75}}, "run_times": ["r²SCAN+rVV10 relaxation, perturbation theory with a field and Allen–Feldman sums in our DFT code (96 atoms): 692 s on 16 vCPUs (AMD EPYC)."]}